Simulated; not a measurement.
{"formula": "K2Sb2Te3S", "space_group": "P1", "property": "electric field gradients and quadrupole couplings", "method": {"name": "r²SCAN+rVV10", "program": "dft", "known_error": "In our tests on 74 crystals, 83 quadrupole couplings of various elements lay typically 10% from the measured ones, and within 25% four times in five, though small ones can be far off."}, "notes": ["The gradients are for atoms at rest. Vzz is the tensor's principal value of largest size. A coupling is the size of eQVzz/h, for the isotope's tabulated quadrupole moment Q (Stone, IAEA, INDC(NDS)-0833, 2021). A site's number counts its element's sites in the structure's order.", "Spin–orbit coupling is left out, which can move the gradients at and beside Sb and Te. In our tests it moved some heavy elements' by next to nothing, and Bi's in Bi₂Se₃ by over half.", "The remaining notes are on the crystal's structure and ground state.", "Without spin–orbit coupling, a narrow gap in r²SCAN+rVV10 of a compound of Sb, Te, Hg or Tl can be too wide as well as too narrow.", "With spin–orbit coupling a gap in r²SCAN+rVV10 is usually too narrow, so it needn't be nearer the real one than the gap without."], "caution": "Some of these results are doubtful; see the notes after them.", "values": {"sites": {"K1": {"Vzz_1e21_V_per_m2": 1.64, "asymmetry": 0.1, "isotope": "39K", "quadrupole_coupling_size_MHz": 2.4, "highest_NQR_line_MHz": 1.2}, "K2": {"Vzz_1e21_V_per_m2": 1.18, "asymmetry": 0.7, "isotope": "39K", "quadrupole_coupling_size_MHz": 1.72, "highest_NQR_line_MHz": 0.927}, "Sb1": {"Vzz_1e21_V_per_m2": -15.4, "asymmetry": 0.96, "Vzz_axis": "at 41° to its shortest bond (to Te)", "isotope": "121Sb", "quadrupole_coupling_size_MHz": 203, "highest_NQR_line_MHz": 54.0}, "Sb2": {"Vzz_1e21_V_per_m2": -17.9, "asymmetry": 0.37, "Vzz_axis": "at 27° to its shortest bond (to S)", "isotope": "121Sb", "quadrupole_coupling_size_MHz": 235, "highest_NQR_line_MHz": 68.7}, "Te1": {"Vzz_1e21_V_per_m2": -46.7, "asymmetry": 0.65}, "Te2": {"Vzz_1e21_V_per_m2": 49.6, "asymmetry": 0.79}, "Te3": {"Vzz_1e21_V_per_m2": 45.8, "asymmetry": 0.86}, "S": {"Vzz_1e21_V_per_m2": 14.5, "asymmetry": 0.4, "isotope": "33S", "quadrupole_coupling_size_MHz": 24.3, "highest_NQR_line_MHz": 12.4}}}, "structure": {"cell": {"a": 6.359, "b": 6.809, "c": 7.644, "alpha": 108.26, "beta": 113.32, "gamma": 92.23}, "sites": [["K", "1a", 0, 0, 0], ["K", "1a", 0.3152, 0.7265, 0.6109], ["Sb", "1a", 0.5498, 0.4459, 0.1039], ["Sb", "1a", 0.8093, 0.3144, 0.6292], ["Te", "1a", 0.2642, 0.2421, 0.6524], ["Te", "1a", 0.5786, 0.0601, 0.161], ["Te", "1a", 0.9851, 0.5319, 0.0907], ["S", "1a", 0.7883, 0.6348, 0.5595]], "relaxed_in": "r²SCAN+rVV10", "starting_structure": "a calculated one from the Open Quantum Materials Database"}, "ground_state": {"method": "r²SCAN+rVV10", "program": "dft", "energy_above_hull_meV_per_atom": 35, "magnetic_order": "none"}, "notes_on_the_results": {"notes": ["By Löwdin's projections, Sb1's p orbital along the axis of Vzz holds 1.02 electrons, and the two across it 0.87 each on average; Sb2's p orbital along the axis of Vzz holds 0.95 electrons, and the two across it 0.87 each on average. These counts move charge from anions to cations, so they compare only between sites with like neighbours, and to about 0.03 electron. In our tests an imbalance of under 0.2 electron followed the gradient poorly.", "Where the asymmetry is near 1, Vzz's sign and axis say little.", "The remaining notes are on the crystal's structure and ground state.", "The crystal's relaxation moved far from the starting structure."]}, "run_times": {"this_property": ["r²SCAN+rVV10 single point with electric field gradients (8 atoms, 150 k-points): 16 s on 16 vCPUs (Intel Xeon).", "r²SCAN+rVV10 single point (8 atoms, 150 k-points): 25 s on 16 vCPUs (Intel Xeon).", "Together these used 11 vCPU-minutes."]}}